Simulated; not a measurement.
{"formula": "YScRuRh", "space_group": "P4mm", "property": "orbital make-up of the electronic states", "method": {"name": "r²SCAN, with Löwdin's projections of the states", "program": "our DFT code", "known_error": "In our tests on 61 crystals, our DFT code and VASP agreed within 0.05 eV on a centre and 1 point on a share nine times in ten, but another choice of orbitals often changes a share by 10 to 60% of itself, and typically moves a centre by 0.1 eV, or by 0.3 for an early metal's d and 0.7 for a metal's p."}, "notes": ["Our DFT code projects the states on free atoms' orbitals, made orthogonal by Löwdin's method, and our own script averages over energy, so counts and shares are approximate.", "A shell's centre is the mean energy of the middle 80% of its filled states, over all its element's atoms, and its marks are the means around their 10% and 90% points. Its count includes its share of the bonds, so a formally empty shell has one too.", "Energies are from the Fermi level, and states are counted down to −12 eV, or −17 for Y 4d and Sc 3d. A shell may have gaps between its marks, so its centre is a mean and needn't be a level. Weight in a distant band can pull a mark far out, and the centre too.", "Densities of states are of both spins, and are converged to about 5%, except beside narrow peaks and in dips. Those at the Fermi level are averaged over about 0.1 eV, so beside a steep edge they take in its tail.", "The rest of the states lies in shells that aren't named, such as most elements' outer s, or in no orbital, as between the atoms. Most metals' empty p shells aren't projected on, so their neighbours' counts and shares take in part of that weight.", "The d shells of Y and Sc are wide enough to take in part of the neighbours' states, so their weight in the filled states and at the Fermi level can be too high."], "values": {"filled_shells": {"Y 4d": {"electrons_per_atom": 2.1, "centre_eV": -2.1, "lower_mark_eV": -3.5, "upper_mark_eV": -0.5}, "Sc 3d": {"electrons_per_atom": 1.7, "centre_eV": -1.99, "lower_mark_eV": -3.3, "upper_mark_eV": -0.5}, "Ru 4d": {"electrons_per_atom": 7.5, "centre_eV": -1.64, "lower_mark_eV": -3.0, "upper_mark_eV": -0.7}, "Rh 4d": {"electrons_per_atom": 8.4, "centre_eV": -2.28, "lower_mark_eV": -3.3, "upper_mark_eV": -1.1}}, "states_at_the_fermi_level_per_eV_per_atom": 0.48, "mean_states_per_eV_per_atom_in_ranges_from_the_fermi_level": {"−1.5 to 0 eV": 1.22, "−0.3 to 0 eV": 0.55, "0 to 0.3 eV": 0.38, "0 to 1.5 eV": 0.38}, "shares_at_the_fermi_level_percent": {"Y 4d": 22, "Ru 4d": 18, "Rh 4d": 18, "Sc 3d": 17, "the rest": 25}, "states_at_the_fermi_level_per_eV_per_atom_of_its_element": {"Y 4d": 0.42, "Sc 3d": 0.32, "Ru 4d": 0.35, "Rh 4d": 0.34}}, "structure": {"cell": {"a": 3.302, "c": 6.607}, "sites": [["Y", "1a", 0, 0, 0], ["Sc", "1a", 0, 0, 0.4915], ["Ru", "1b", 0.5, 0.5, 0.2635], ["Rh", "1b", 0.5, 0.5, 0.7309]], "relaxed_in": "r²SCAN", "starting_structure": "a calculated one from the Alexandria database"}, "ground_state": {"method": "r²SCAN", "program": "our DFT code", "energy_above_hull_meV_per_atom": 29, "magnetic_order": "none"}, "notes_on_the_results": {"notes": ["Within 1.5 eV of the Fermi level the density of states, per eV and atom and averaged over about 0.1 eV, is highest (1.80) at −1.25 eV. Within 1.5 eV of the Fermi level it is lowest (0.21) at +0.65 eV."]}, "run_times": {"this_property": ["Our DFT code, r²SCAN single point with density of states (4 atoms, 726 k-points, 4,000-point k-mesh for the density of states): 44 s on 4 vCPUs (AMD EPYC)."]}}